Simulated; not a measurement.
{"formula": "Ba2Ir2In3", "space_group": "C2/m", "property": "optical response and colour of a metal", "method": {"name": "r²SCAN", "program": "dft", "known_error": "In our tests on 21 metals, its reflectance near 633 nm missed the measured one by 4 percentage points in the median, but by 19 to 28 in copper, TiN and AuAl₂, and in an earlier test by 38 in VN."}, "notes": ["The spectrum is that of independent particles, without local fields or spin–orbit coupling. The free electrons' damping isn't calculated, but taken as 0.1 eV. The transitions between bands are smeared by 0.1 eV, and their lifetimes, which would smooth peaks and dips, are left out.", "A reflectance is a flat surface's at normal incidence, and the colour is that of its mirror reflection in daylight. They and ε are means over polarisations. The film is free-standing and has that mean ε, and the sunlight is AM1.5G. The sphere is far smaller than the wavelength, and a value for a range is a mean over photon energy. The dip is the lowest clear local minimum from 390 to 750 nm, and its place is only rough.", "The lowest plasmon is taken as the first energy at which ε₁ rises through zero with an ε₂ under 2, or under 5 if that zero is sharp. The strongest peak of energy loss can lie far higher. Over 8 eV ε₁ often grazes zero, so the plasmon can be many eV wide, and another zero could have counted. Its energy hasn't been tested against measurement."], "values": {"unscreened_plasma_energy_of_free_electrons_eV": 2.85, "least_unscreened_plasma_energy_over_polarisations_eV": 2.24, "polarisation_of_plasmon_and_onset": "in the direction in which the crystal conducts best", "lowest_plasmon_eV": 10.97, "interband_onset_eV": null, "reflectance_percent": {"450 nm": 46, "550 nm": 44, "633 nm": 48, "650 nm": 49}, "permittivity_at_633_nm": {"ε1": -0.07, "ε2": 13}, "dip_in_reflectance": {"wavelength_nm": 540, "reflectance_percent": 44}, "interband_ε2": {"0.5 eV": 51, "0.75 eV": 46, "1 eV": 36, "1.25 eV": 24, "1.5 eV": 16, "2 eV": 13, "3 eV": 13, "5 eV": 5.6}, "plasmonic_quality_−ε1/ε2_at_633_nm": 0.01, "colour_CIELAB": {"L*": 73, "a*": 3, "b*": -2, "C*": 4}, "sunlight_absorbed_by_an_opaque_piece_percent": 47, "daylight_through_a_10_nm_film_percent": 34, "width_of_hyperbolic_range_eV": 0.0, "absorption_of_a_small_sphere_in_water_um2_per_um3": {"400 to 700 nm": 17, "700 to 1350 nm": 6.6}, "mean_interband_ε2_from_800_to_2500_nm": 34}, "structure": {"cell": {"a": 11.623, "b": 4.411, "c": 8.17, "beta": 118.61}, "sites": [["Ba", "4i", 0.3578, 0, 0.2308], ["Ir", "4i", 0.3807, 0, 0.7938], ["In", "2a", 0, 0, 0], ["In", "4i", 0.149, 0, 0.44]], "relaxed_in": "r²SCAN", "starting_structure": "a calculated one from the Alexandria database"}, "ground_state": {"method": "r²SCAN", "program": "dft", "energy_above_hull_meV_per_atom": 63, "magnetic_order": "none"}, "notes_on_the_results": {"notes": ["The free electrons' plasma energy is 2.85 eV (3.5 along b, 2.7 nearly perpendicular to the ab plane and 2.2 at 8° from a). The plasmon is given for light polarised in the direction in which the crystal conducts best. That polarisation's ε₁ first rises through zero at 0.43 eV, but with an ε₂ of 99 that is too damped to count as a plasmon. The lowest zero that is sharp, or has little loss, is the plasmon at 10.97 eV.", "For light polarised in the direction in which the crystal conducts best, the ε₂ of the transitions between bands is already over 1 at 0.3 eV, the lowest energy that is looked at, so no onset is given. A clear window, in which it stays under 1 just above the plasmon, is looked for only where the plasmon lies under 5 eV.", "At 633 nm, by axis, ε is −5.9 + 14i along b, 1.2 + 12i at 3° from a and 4.4 + 14i nearly perpendicular to the ab plane. Depending on the polarisation, the reflectance runs from 42 to 58%, a contrast of 16 points.", "The absorption of a small sphere of it in water has no strong, clear peak between 0.5 and 5 eV, but rises to 78 μm² per μm³ by 5 eV. The sphere's plasmon needs ε₁ near −3.5 and a small ε₂.", "From 0.32 eV to 7.17 eV, ε₁ is negative for one polarisation and positive for another. But to count as hyperbolic it has to be larger in size than ε₂ in both, and no such range is 0.05 eV wide. Within that stretch it comes nearest at 0.95 eV, where ε is −20 + 55i along b and 13 + 34i at 50° from a."]}, "run_times": {"this_property": ["r²SCAN single point with independent-particle optics (7 atoms, 360 k-points, 180-point k-mesh for the optics, 118 bands, k·p interpolation between the k-points): 83 s on 4 vCPUs (AMD EPYC)."]}}